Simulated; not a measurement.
{"property": "adsorption energy", "adsorbate": "Si2Cl6", "adsorbate_name": "hexachlorodisilane", "adsorbate_formula": "Cl6Si2", "surface": "bare monoclinic HfO₂(-111)", "series": ["Adsorption of Si2Cl6 on bare oxides, changing the oxide", "Adsorption of Si2Cl6 on monoclinic HfO₂(-111), changing how the surface is ended"], "definition": "The energy of the slab with one adsorbate, less those of the relaxed clean slab and the free adsorbate, so that a negative one means binding. It has no zero-point, thermal or spin–orbit term.", "method": "Plane-wave PAW DFT, with a dipole correction and Gaussian smearing of 0.01 eV, extrapolated to none. r²SCAN+rVV10 relaxed the slabs at a cutoff of 570 eV with the Γ point. rev-vdW-DF2, RPBE-D3, HSE06-D3 and ωB97M-V are self-consistent single points on those structures, at 510 eV (570 for ωB97M-V). D3 is the dftd3 library's, with zero damping for RPBE and Becke–Johnson damping for HSE06. The free adsorbate is in a box, at Γ. The DFT code's cutoffs are the middle of a smooth edge, and its single points have its search for lower electronic states. The slab's runs have no spin, and that with the adsorbate was tested for a magnetic state.", "slab": "The slab was cut from the bulk crystal, with 3 trilayers, of which the lowest is held. Its back is bare and relaxed. Its cell has 72 O and 36 Hf, and one adsorbate on one side, which is 0.76 per nm².", "search": "The learned potential PET-MAD with D3 and another learned potential proposed poses from 240 starts and 48 further moves. DFT took a few steps in 13 trials, and went on to relax 2. The search was for the whole molecule, and didn't look for its reactions, whose products may lie much lower. Starts were put in contact, so a barrier may lie between the gas and a structure here.", "known_errors": "Against 25 measured energies of small molecules on bare MgO, TiO₂ and ZnO, r²SCAN+rVV10 passed our check. It missed them by 0.12 eV on average (20% of their mean), always binding too strongly, and changes between like cases by 0.08 eV (23%). The other methods' errors in the energies were 9% in rev-vdW-DF2, 17% in RPBE-D3, 24% in HSE06-D3 and 19% in ωB97M-V. None of those adsorbates had Cl or Si, so this case counts as unchecked. In 76 adsorptions of molecules on silicon and, less often, its oxide and nitride, mostly weak ones, the mean differences from our values corrected to CCSD(T) were 8% (0.05 eV) for r²SCAN+rVV10, 10% for rev-vdW-DF2, 12% for ωB97M-V, 15% for RPBE-D3 and 17% for HSE06-D3. In 70 random cases, two searches that were at least as thorough as this one differed by over 0.05 eV in five (by up to 1.2 eV, or about 50%), and in a sixth only one of them found a minimum with the molecule whole. So a lower structure is missed in a few per cent or more. In 25 cases, 1.3 to 2 times the area moved the energy by 0.02 eV on average (1%), and 0.19 at most. In 27 cases on nine crystalline faces, a slab half as thick again moved it by 0.01 eV on average (1%) and 0.08 at most, but on rutile TiO₂(110) the thickness moved it by up to 0.3 eV (12%).", "adsorption_energy_eV": {"r²SCAN+rVV10": -2.48, "rev-vdW-DF2": -2.01, "RPBE-D3": -1.67, "HSE06-D3": -2.82, "ωB97M-V": -2.73}, "agreement": "The 5 functionals agree on the sign. They span 1.15 eV, or 46% of r²SCAN+rVV10's value.", "lower_product_from_another_start": {"about": "So in r²SCAN+rVV10 the whole adsorbate is at best metastable. The barrier to this wasn't calculated and may be high, and other products may lie lower.", "binding": "It is split into Cl4Si2 (bonded to the surface's Hf and O) and 2 × Cl (bonded to the surface's Hf). Within the adsorbate 2 Si–Cl bonds opened.", "energy_from_the_same_zero_eV": {"r²SCAN+rVV10": -4.22, "rev-vdW-DF2": -3.54, "RPBE-D3": -3.17, "HSE06-D3": -4.55, "ωB97M-V": -4.47}}, "log10_of_the_desorption_rate_per_s": {"about": "Only an estimate, which takes the binding energy for the barrier. Its prefactor of 1e16 per second is assumed, and could be off by two or three powers of ten. Each 0.1 eV of error in the energy is about another, and r²SCAN+rVV10 mostly binds too strongly, so the true rate is probably higher, and may lie outside the range. A reaction may come first.", "150 °C": {"r²SCAN+rVV10": -14, "range_over_the_functionals": [-18, -4]}, "300 °C": {"r²SCAN+rVV10": -6, "range_over_the_functionals": [-9, 1]}}, "in_r²SCAN+rVV10": {"geometry": {"about": "A bond here is a distance within 0.4 Å of the sum of two covalent radii, or 0.3 Å with H.", "binding": "1 of its Si is bonded to 1 O of the surface; 3 of its Cl are each bonded to 1 Hf of the surface.", "bonds_to_the_surface": {"adsorbate Si (which had bonds to 3 Cl and 1 Si) to surface O (which had bonds to 2 Hf)": {"ang": [1.64], "bond_index_ICOBI": [0.77]}, "adsorbate Cl (which had bonds to 1 Si) to surface Hf (which had bonds to 6 O)": {"ang": [2.7, 2.83, 2.88], "bond_index_ICOBI": [0.38, 0.28, 0.26]}}, "height_of_its_lowest_Cl_over_the_outermost_O_ang": 1.28, "its_most_changed_bonds_free_and_adsorbed_ang": {"Si–Cl": [[2.034, 2.366], [2.034, 2.256], [2.033, 2.152], [2.034, 2.044]], "Si–Si": [[2.327, 2.375]]}, "largest_move_in_the_slab_but_for_H_ang": {"O": 0.39}, "shortest_distance_to_its_periodic_images_ang": 7.08}, "parts_of_the_energy_eV": {"straining_the_slab": 1.7, "straining_the_adsorbate": 3.39, "joining_the_two_in_those_shapes": -7.57}, "rVV10's_term_within_the_whole_eV": -0.84, "bader_charges_e": {"net_on_the_adsorbate's_atoms": 0.05, "at_its_closest_bonds_before_and_after": {"adsorbate Si (which had bonds to 3 Cl and 1 Si)": [2.27, 2.51], "surface O (which had bonds to 2 Hf)": [-1.25, -1.54], "adsorbate Cl (which had bonds to 1 Si)": [-0.76, -0.71], "surface Hf (which had bonds to 6 O)": [2.69, 2.71]}}, "dipole_of_the_free_adsorbate_debye": 0.0, "shift_of_the_vacuum_level_on_adsorption_eV": 0.55, "structure": {"about": "In Å, from the slab's nearest atom, with z along the outward normal.", "cell_ang": [[11.87, 0.0, 0.0], [-4.945, 11.033, 0.0], [0.0, 0.0, 30.0]], "adsorbate": ["Si -2.90 -0.65 2.13", "Cl -1.30 1.83 1.62", "Si -0.63 -0.43 1.46", "Cl 0.71 -0.33 3.00", "Cl -0.50 -2.67 1.19", "Cl -3.79 -2.47 1.93", "Cl -3.02 -0.11 4.09", "Cl -4.38 0.61 1.21"], "nearest_atoms_of_the_slab": ["O 0.00 0.00 0.00", "Hf -1.54 1.27 -1.02", "Hf -4.53 -0.30 -1.46", "O -2.55 -0.73 -0.70", "Hf -2.05 -2.78 -1.24", "O -0.07 -2.18 -1.64", "O -2.61 3.12 -0.69", "O -0.82 -4.54 -1.13", "O -5.70 1.50 -1.43", "O -0.16 2.81 -1.08", "O -3.25 -4.36 -0.59", "O -6.20 -3.40 -0.12", "O -6.46 -0.82 -1.03", "Hf 1.06 -3.98 -1.59", "Hf 1.21 -0.61 -1.69", "O -3.29 1.25 -2.22", "O -5.56 3.95 -0.14", "Hf -4.50 3.17 -1.59"]}}, "orbital_levels_from_the_vacuum_eV": {"about": "A thin slab's edges differ from a thick crystal's, and may be those of either face. An empty level within 1.2 eV of the vacuum is left out.", "r²SCAN+rVV10": {"clean_slab_over_the_whole_zone": {"highest_filled": -6.84, "lowest_empty": -2.36}, "free_adsorbate": {"highest_filled": -7.79, "lowest_empty": -1.72}, "clean_slab_on_the_mesh": {"highest_filled": -6.86, "lowest_empty": -2.3}, "with_the_adsorbate_on_the_mesh": {"highest_filled": -7.37, "lowest_empty": -2.91, "shares_of_those_on_the_adsorbate": [0.77, 0.02]}}, "HSE06": {"clean_slab_over_the_whole_zone": {"highest_filled": -7.52, "lowest_empty": -1.91}, "free_adsorbate": {"highest_filled": -8.34, "lowest_empty": -1.53}, "with_the_adsorbate_on_the_mesh": {"highest_filled": -7.88, "lowest_empty": -2.49, "shares_of_those_on_the_adsorbate": [0.85, 0.03]}}}, "runs_below": "They are those on the slab with its adsorbate, and any that ran out of memory. The references' had like inputs, and are left out with their warnings. The first steps were stopped after six on purpose, which the DFT code can call a failure.", "run_times": ["relaxations with a learned potential, and not DFT (116 atoms): 15 s on one shared H100.", "search for poses with the learned potential PET-MAD-S 1.6.0 and D3 (116 atoms): 1,165 s on 16 vCPUs (AMD EPYC).", "r²SCAN+rVV10 first steps from several poses in the DFT code, 4 runs (116 atoms): 257 to 383 s each on 8 vCPUs (AMD EPYC).", "r²SCAN+rVV10 relaxation, 2 runs (116 atoms): 157 to 217 s each on 8 vCPUs (AMD EPYC).", "r²SCAN+rVV10 single point, 2 runs (116 atoms): 389 to 511 s each on 8 vCPUs (AMD EPYC).", "rev-vdW-DF2 and RPBE single points, 2 runs (116 atoms): 55 to 117 s each on 8 vCPUs (AMD EPYC, Intel Xeon).", "HSE06 single point, 2 runs (116 atoms): 16 to 20 s each on one H200.", "ωB97M-V single point, 2 runs (116 atoms): 36 to 41 s each on one H200."]}